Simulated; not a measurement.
{"formula": "K2CoS2", "space_group": "Ibam", "property": "band gap and magnetic moments under pressure", "method": {"name": "r²SCAN+rVV10, from cells of slightly less and more volume with the shape and atoms relaxed, at 0 K", "program": "dft", "known_error": "In our tests of r²SCAN on nine mostly stiff crystals without moments, the gap's dE/d ln V was on average 1.0 eV from the measured one and its dE/dP 7 meV per GPa, though a soft crystal's error per GPa can be many times that, and those tests say nothing of a magnet's slopes."}, "notes": ["The remaining notes are on the crystal's structure and ground state.", "Without a U, the gap in r²SCAN+rVV10 of a compound with moments on an open d shell can be several times too narrow.", "r²SCAN+rVV10 can choose the wrong magnetic order, or give one to a crystal that really has none."], "caution": "Some of these results are doubtful; see the notes after them.", "structure": {"cell": {"a": 6.642, "b": 12.521, "c": 6.029}, "sites": [["K", "8j", 0.1629, 0.3533, 0], ["Co", "4a", 0, 0, 0.25], ["S", "8j", 0.184, 0.1008, 0]], "relaxed_in": "r²SCAN+rVV10", "starting_structure": "a calculated one from the Materials Project"}, "values": {"gap_slope_with_pressure_meV_per_GPa": -20.8, "gap_slope_with_log_volume_eV": 0.66, "least_direct_gap_slope_with_log_volume_eV": 0.66, "log_moment_slope_with_log_volume": 0.21, "hydrostatic_bulk_modulus_GPa": 31.6}, "ground_state": {"method": "r²SCAN+rVV10", "program": "dft", "energy_above_hull_meV_per_atom": 0, "band_gap_eV": 1.58, "magnetic_order": "antiferromagnetic"}, "notes_on_the_results": {"notes": ["With 2% less and more volume (steps of 0.02 in ln V), and the shape and atoms relaxed, in the same magnetic order, the pressure changes by +0.67 and −0.60 GPa, which is a bulk modulus of 31.6 GPa. Each 1% of volume changes a by 0.38%, b by 0.32% and c by 0.29%.", "The r²SCAN+rVV10 gap changes by −14 meV when squeezed and by +13 meV when stretched, so dE/d ln V is 0.66 eV and dE/dP is −20.8 meV per GPa.", "The gap stays direct, so the least direct gap has nearly the same slope.", "The integral of the spin density's size, which is 0.52 μB per atom, changes by −0.44% when squeezed and by +0.41% when stretched, so d ln m/d ln V is 0.21.", "A slope of under 1 eV in the volume is within the method's error, so even its sign is unsure."]}, "run_times": {"this_property": ["r²SCAN+rVV10 relaxation in a fixed cell, 6 runs (10 atoms, 147 k-points, spin-polarised): from 17 s (1 step) to 32 s (3 steps) on 16 vCPUs (AMD EPYC), summing to 2.3 min.", "r²SCAN+rVV10 single point with band energies, 3 runs (10 atoms, 147 k-points, bands at 47 k-points, spin-polarised): 18 to 20 s each on 16 vCPUs (AMD EPYC), summing to 58 s.", "Together these used 52 vCPU-minutes."]}}